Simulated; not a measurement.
{"formula": "Hf3SnO8", "space_group": "P2", "property": "dielectric response", "method": {"name": "r²SCAN perturbation theory, at 0 K", "program": "dft", "known_error": "In our tests against measurements, in r²SCAN, electronic permittivities under 5, in transition metals' compounds, were typically 10% off (4 crystals), and static ones under 20 were 4% off (85, mostly measured at room temperature)."}, "notes": ["The indices and the reflectance, at normal incidence, hold well below the gap and above the vibrations, and the polarisability is by Clausius and Mossotti's relation. A single permittivity is a mean over directions, and the single index and the reflectance follow from the mean electronic permittivity. The principal indices are listed lowest first, and the birefringence is their spread.", "Tensors have x along a and y in the plane of a and b, and a Born tensor is that of the atom at its site's listed position, with a row for each direction of the field. An element's sites are numbered in the structure's order.", "The listed frequencies are harmonic, at Γ and transverse, with each degenerate set given once. Stability away from Γ wasn't calculated.", "The static permittivity is for a cell that keeps its shape, so it leaves out any part from a piezoelectric strain.", "The values leave out spin–orbit coupling.", "The remaining notes are on the crystal's structure and ground state.", "The gap in r²SCAN is typically 20 to 30% too narrow, by our tests."], "structure": {"cell": {"a": 4.882, "b": 5.728, "c": 5.217, "beta": 90.51}, "sites": [["Hf", "1a", 0, 0, 0], ["Hf", "1b", 0, 0.6424, 0.5], ["Hf", "1c", 0.5, 0.4998, 0], ["Sn", "1d", 0.5, 0.1474, 0.5], ["O", "2e", 0.2208, 0.7115, 0.83], ["O", "2e", 0.231, 0.9239, 0.329], ["O", "2e", 0.2729, 0.4225, 0.3251], ["O", "2e", 0.2752, 0.2105, 0.8249]], "relaxed_in": "r²SCAN", "starting_structure": "a calculated one from the Materials Project"}, "values": {"static_permittivity": 18.6, "electronic_permittivity": 4.32, "ionic_permittivity": 14.3, "refractive_index": 2.08, "principal_refractive_indices": [2.043, 2.078, 2.111], "birefringence": 0.069, "reflectance_below_the_gap": 0.123, "electronic_polarisability_Å3_per_formula_unit": 18.3, "static_permittivity_tensor": [[19.0, 0, -0.9], [0, 16.6, 0], [-0.9, 0, 20.3]], "electronic_permittivity_tensor": [[4.32, 0, 0.01], [0, 4.17, 0], [0.01, 0, 4.46]], "born_charges_e": [{"site": "Hf1", "mean": 5.27, "tensor": [[5.25, 0, -0.35], [0, 5.09, 0], [-0.18, 0, 5.49]]}, {"site": "Hf2", "mean": 5.36, "tensor": [[5.21, 0, -0.22], [0, 5.06, 0], [-0.21, 0, 5.82]]}, {"site": "Hf3", "mean": 5.34, "tensor": [[5.59, 0, 0.29], [0, 5.03, 0], [0.15, 0, 5.4]]}, {"site": "Sn", "mean": 4.47, "tensor": [[4.45, 0, 0.18], [0, 4.41, 0], [0.14, 0, 4.56]]}, {"site": "O1", "mean": -2.7, "tensor": [[-2.74, 1.04, -0.89], [1.02, -2.5, 0], [-0.88, -0.18, -2.87]]}, {"site": "O2", "mean": -2.46, "tensor": [[-2.35, -0.61, -0.56], [-0.69, -2.36, 0.19], [-0.54, 0.39, -2.67]]}, {"site": "O3", "mean": -2.55, "tensor": [[-2.56, 0.69, 0.93], [0.82, -2.38, -0.1], [0.89, 0.01, -2.72]]}, {"site": "O4", "mean": -2.51, "tensor": [[-2.6, -1.04, 0.58], [-1.03, -2.55, 0.13], [0.58, -0.01, -2.38]]}], "infrared_active_frequencies_cm-1": [109, 112, 139, 150, 156, 174, 178, 192, 207, 226, 271, 275, 277, 301, 315, 330, 362, 383, 424, 426, 441, 453, 483, 501, 504, 534, 550, 600, 636, 644, 646, 684, 774], "permittivity_that_each_adds": [0.01, 0.22, 0.06, 0.03, 1.29, 0.1, 0.14, 0.03, 2.97, 0.3, 1.42, 0.01, 2.48, 0.01, 0.01, 0.01, 1.77, 0.0, 0.73, 0.36, 0.83, 0.05, 0.04, 0.01, 0.93, 0.45, 0.0, 0.0, 0.0, 0.0, 0.01, 0.02, 0.0], "other_optical_frequencies_cm-1": [], "highest_polar_longitudinal_frequency_cm-1": 774}, "measured": ["Measured on Hf3SnO8 (alloy, Pbcn): static permittivity 13 (dielectric measurement)."], "ground_state": {"method": "r²SCAN", "program": "dft", "energy_above_hull_meV_per_atom": 34, "magnetic_order": "none"}, "notes_on_the_results": {"notes": ["Of the 14.3 that the ions add to the mean permittivity, 2.97 comes from the vibration at 207 cm⁻¹ (kinetic energy 87% O), 2.48 from that at 277 cm⁻¹ (82% O and 13% Sn) and 1.77 from that at 362 cm⁻¹ (77% O, 12% Hf and 11% Sn). The lowest vibration that adds 0.1 or more is at 112 cm⁻¹ (85% Hf), and adds 0.22. The polar vibrations' mean frequency, weighted by what each adds and taken over inverse squares, is 244 cm⁻¹.", "The lowest optical vibration's kinetic energy is 82% Hf and 12% Sn, and the highest one's 99% O."]}, "run_times": {"this_property": ["r²SCAN DFPT Γ-point phonons, permittivity and Born charges with their ground state (12 atoms, 72 k-points, further k-points of its own for the field's response): 28 s on 16 vCPUs (AMD EPYC)."]}}